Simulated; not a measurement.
{"formula": "Mg(HSO4)2", "space_group": "P2_1/c", "property": "band gap under pressure", "method": {"name": "r²SCAN, from cells of slightly less and more volume with the shape and atoms relaxed, at 0 K", "program": "dft", "known_error": "In our tests of r²SCAN on nine mostly stiff crystals without moments, the gap's dE/d ln V was on average 1.0 eV from the measured one and its dE/dP 7 meV per GPa, though a soft crystal's error per GPa can be many times that."}, "notes": ["The remaining notes are on the crystal's structure and ground state.", "The gap in r²SCAN is typically 20 to 30% too narrow, by our tests."], "structure": {"cell": {"a": 4.936, "b": 8.269, "c": 8.075, "beta": 117.33}, "sites": [["Mg", "2a", 0, 0, 0], ["H", "4e", 0.4295, -0.0213, 0.6432], ["S", "4e", 0.3333, 0.1758, 0.772], ["O", "4e", 0.0848, 0.1182, 0.8048], ["O", "4e", 0.2914, 0.1551, 0.2111], ["O", "4e", 0.3217, 0.0831, 0.6004], ["O", "4e", 0.3679, 0.6502, 0.5701]], "relaxed_in": "r²SCAN", "starting_structure": "a measured one from the Crystallography Open Database"}, "values": {"gap_slope_with_pressure_meV_per_GPa": 102, "gap_slope_with_log_volume_eV": -3.33, "least_direct_gap_slope_with_log_volume_eV": -3.33, "hydrostatic_bulk_modulus_GPa": 32.5}, "ground_state": {"method": "r²SCAN", "program": "dft", "energy_above_hull_meV_per_atom": 0, "band_gap_eV": 6.72, "magnetic_order": "none"}, "notes_on_the_results": {"notes": ["With 2% less and more volume (steps of 0.02 in ln V), and the shape and atoms relaxed, the pressure changes by +0.68 and −0.62 GPa, which is a bulk modulus of 32.5 GPa. Each 1% of volume changes a by 0.35%, b by 0.01% and c by 0.57%, and the angles too.", "The r²SCAN gap changes by +67 meV when squeezed and by −66 meV when stretched, so dE/d ln V is −3.33 eV and dE/dP is 102.2 meV per GPa.", "The gap stays direct, so the least direct gap has nearly the same slope."]}, "run_times": {"this_property": ["r²SCAN relaxation in a fixed cell, 9 runs (26 atoms, 144 k-points): from 11 s (1 step) to 30 s (8 steps) on 16 vCPUs (AMD EPYC), summing to 3.2 min.", "r²SCAN single point with band energies, 3 runs (26 atoms, 36 k-points): from 9 s to 10 s (both of those: bands at 56 k-points) on 16 vCPUs (AMD EPYC), summing to 28 s.", "Together these used 59 vCPU-minutes."]}}